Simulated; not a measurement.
{"formula": "Rb2NaInCl6", "space_group": "Fm-3m", "property": "orbital make-up of the electronic states", "method": {"name": "r²SCAN+rVV10, with Löwdin's projections of the states", "program": "our DFT code", "known_error": "In our tests on 61 crystals, our DFT code and VASP agreed within 0.05 eV on a centre and 1 point on a share nine times in ten, but another choice of orbitals often changes a share by 10 to 60% of itself, and typically moves a centre by 0.1 eV, or by 0.3 for an early metal's d and 0.7 for a metal's p."}, "notes": ["Our DFT code projects the states on free atoms' orbitals, made orthogonal by Löwdin's method, and our own script averages over energy, so counts and shares are approximate.", "A shell's centre is the mean energy of the middle 80% of its filled states, over all its element's atoms, and its marks are the means around their 10% and 90% points. Its count includes its share of the bonds, so a formally empty shell has one too.", "Energies are from the valence-band top, and states are counted down to −17 eV. A shell may have gaps between its marks, so its centre is a mean and needn't be a level. Weight in a distant band can pull a mark far out, and the centre too.", "The shares of the highest filled and the lowest empty state are means over any states that are degenerate with them. Those within 0.3 eV can differ, since a flatter band nearby can outweigh that state.", "The rest of the states lies in shells that aren't named, such as most elements' outer s, or in no orbital, as between the atoms. Most metals' empty p shells aren't projected on, so their neighbours' counts and shares take in part of that weight.", "These states are calculated without spin–orbit coupling, which would split In 5p and Rb 4p.", "The remaining notes are on the crystal's structure and ground state.", "The gap of a halide in r²SCAN+rVV10 is typically 25 to 35% too narrow, by our tests."], "values": {"filled_shells": {"Rb 4p": {"electrons_per_atom": 6.0, "centre_eV": -8.61, "lower_mark_eV": -8.6, "upper_mark_eV": -8.6}, "In 5s": {"electrons_per_atom": 0.8, "centre_eV": -6.19, "lower_mark_eV": -14.0, "upper_mark_eV": -4.5}, "In 5p": {"electrons_per_atom": 1.4, "centre_eV": null, "lower_mark_eV": null, "upper_mark_eV": -2.2}, "Cl 3p": {"electrons_per_atom": 5.6, "centre_eV": -1.12, "lower_mark_eV": -2.8, "upper_mark_eV": -0.3}}, "shares_within_0.3_eV_of_the_valence_band_top_percent": {"Cl 3p": 99, "the rest": 1}, "shares_within_0.3_eV_of_the_conduction_band_bottom_percent": {"In 5s": 48, "Cl 3p": 23, "the rest": 28}, "shares_of_the_highest_filled_state_percent": {"Cl 3p": 100}, "shares_of_the_lowest_empty_state_percent": {"In 5s": 48, "Cl 3p": 20, "the rest": 32}}, "structure": {"cell": {"a": 10.342}, "sites": [["Rb", "8c", 0.25, 0.25, 0.25], ["Na", "4a", 0, 0, 0], ["In", "4b", 0.5, 0.5, 0.5], ["Cl", "24e", 0.2578, 0, 0]], "relaxed_in": "r²SCAN+rVV10", "starting_structure": "a calculated one from the Materials Project"}, "ground_state": {"method": "r²SCAN+rVV10", "program": "our DFT code", "energy_above_hull_meV_per_atom": 7, "magnetic_order": "none"}, "notes_on_the_results": {"notes": ["Part of In 5p lies far down, among the s bands, which pull its lower mark down to −13.5 eV, and can pull its centre too, which comes out at −7.15 eV, so neither is given as a value.", "The highest energy at which Rb 4p holds most of the states is −8.55 eV, and the next band begins 3.60 eV above that.", "The remaining notes are on the crystal's structure and ground state.", "The crystal lies 7 meV per atom above another structure of this formula, one from Alexandria in space group P2_1/c."]}, "run_times": {"this_property": ["Our DFT code, r²SCAN+rVV10 single point with density of states (10 atoms, 5×5×5 k-mesh, 10×10×10 k-mesh for the density of states): 8 s on 16 vCPUs (AMD EPYC)."]}}